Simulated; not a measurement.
{"formula": "CuGaCr4S8", "space_group": "F-43m", "property": "orbital make-up of the electronic states", "method": {"name": "r²SCAN, with Löwdin's projections of the states", "program": "our DFT code", "known_error": "In our tests on 61 crystals, our DFT code and VASP agreed within 0.05 eV on a centre and 1 point on a share nine times in ten, but another choice of orbitals often changes a share by 10 to 60% of itself, and typically moves a centre by 0.1 eV, or by 0.3 for an early metal's d and 0.7 for a metal's p."}, "notes": ["Our DFT code projects the states on free atoms' orbitals, made orthogonal by Löwdin's method, and our own script averages over energy, so counts and shares are approximate.", "A shell's centre is the mean energy of the middle 80% of its filled states, over all its element's atoms, and its marks are the means around their 10% and 90% points. Its count includes its share of the bonds, so a formally empty shell has one too.", "Energies are from the valence-band top, and states are counted down to −12 eV, or −17 for Ga 4s, Ga 4p, Cr 3d and S 3p. A shell may have gaps between its marks, so its centre is a mean and needn't be a level. Weight in a distant band can pull a mark far out, and the centre too.", "The shares of the highest filled and the lowest empty state are means over any states that are degenerate with them. Those within 0.3 eV can differ, since a flatter band nearby can outweigh that state.", "The rest of the states lies in shells that aren't named, such as most elements' outer s, or in no orbital, as between the atoms. Most metals' empty p shells aren't projected on, so their neighbours' counts and shares take in part of that weight.", "The remaining notes are on the crystal's structure and ground state.", "r²SCAN can choose the wrong magnetic order, or give one to a crystal that really has none."], "caution": "The crystal's structure or ground state is in some doubt; see the notes after the results.", "structure": {"cell": {"a": 9.942}, "sites": [["Cu", "4a", 0, 0, 0], ["Ga", "4c", 0.25, 0.25, 0.25], ["Cr", "16e", 0.6283, 0.6283, 0.6283], ["S", "16e", 0.3831, 0.3831, 0.3831], ["S", "16e", 0.8669, 0.8669, 0.8669]], "relaxed_in": "r²SCAN", "starting_structure": "a calculated one from the Materials Project"}, "values": {"filled_shells": {"Cu 3d": {"electrons_per_atom": 9.7, "centre_eV": -1.56, "lower_mark_eV": -3.5, "upper_mark_eV": -0.4}, "Ga 4s": {"electrons_per_atom": 1.0, "centre_eV": -8.55, "lower_mark_eV": -14.2, "upper_mark_eV": -4.3}, "Ga 4p": {"electrons_per_atom": 1.6, "centre_eV": null, "lower_mark_eV": null, "upper_mark_eV": -2.3}, "Cr 3d": {"electrons_per_atom": 4.7, "centre_eV": -2.29, "lower_mark_eV": -5.5, "upper_mark_eV": -0.8}, "S 3p": {"electrons_per_atom": 4.7, "centre_eV": -3.38, "lower_mark_eV": -5.5, "upper_mark_eV": -1.1}}, "shares_within_0.3_eV_of_the_valence_band_top_percent": {"S 3p": 48, "Cu 3d": 27, "Cr 3d": 19, "the rest": 5}, "shares_within_0.3_eV_of_the_conduction_band_bottom_percent": {"Cr 3d": 57, "Ga 4s": 15, "S 3p": 13, "Ga 4p": 1, "Cu 3d": 1, "the rest": 12}, "shares_of_the_highest_filled_state_percent": {"S 3p": 61, "Cu 3d": 26, "Cr 3d": 8, "the rest": 5}, "shares_of_the_lowest_empty_state_percent": {"Cr 3d": 56, "Ga 4s": 18, "S 3p": 12, "Cu 3d": 1, "the rest": 13}}, "ground_state": {"method": "r²SCAN", "program": "our DFT code", "energy_above_hull_meV_per_atom": 0, "magnetic_order": "antiferromagnetic"}, "notes_on_the_results": {"notes": ["Part of Ga 4p lies far down, among the s bands, which pull its lower mark down to −13.5 eV, and can pull its centre too, which comes out at −7.19 eV, so neither is given as a value.", "The remaining notes are on the crystal's structure and ground state.", "Without a U, the gap in r²SCAN of a compound with moments on an open d shell can be several times too narrow."]}, "run_times": {"this_property": ["Our DFT code, r²SCAN single point with density of states (28 atoms, 48 k-points, 384-point k-mesh for the density of states, spin-polarised): 2.4 min on 16 vCPUs (AMD EPYC)."]}}